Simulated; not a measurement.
{"formula": "CaV2O(PO4)2", "space_group": "Pnma", "property": "electric field gradients and quadrupole couplings", "method": {"name": "r²SCAN+U (U = 1 eV on V)", "program": "dft", "known_error": "In our tests on 74 crystals, none a known magnet or with a U, 83 quadrupole couplings lay typically 10% from the measured ones, but small ones can be far off, and in four salts with nearly degenerate d orbitals Fe's Mössbauer splittings were mostly 1.6 to 3 times too large."}, "notes": ["The gradients are for atoms at rest. Vzz is the tensor's principal value of largest size. A coupling is the size of eQVzz/h, for the isotope's tabulated quadrupole moment Q (Stone, IAEA, INDC(NDS)-0833, 2021). A site's number counts its element's sites in the structure's order.", "The gradients are those of the magnetic state, whose order, uneven filling of the orbitals or slight distortion can give a site a gradient or an asymmetry that the structure's symmetry forbids. Where it makes a site's atoms differ, the largest is given. An NQR line leaves out the hyperfine field of that order, which would split it.", "The remaining notes are on the crystal's structure and ground state.", "In our tests on oxides, the gap in r²SCAN with a U missed measured ones by 0.5 eV on average, and was about as often too wide as too narrow.", "r²SCAN+U can choose the wrong magnetic order, or give one to a crystal that really has none."], "caution": "Some of these results are doubtful; see the notes after them.", "structure": {"cell": {"a": 14.141, "b": 6.485, "c": 7.335}, "sites": [["Ca", "4c", 0.2192, 0.25, 0.1137], ["V", "4a", 0, 0, 0], ["V", "4c", 0.1189, 0.25, 0.6494], ["P", "4c", 0.3095, 0.25, 0.6143], ["P", "4c", 0.4314, 0.25, 0.1391], ["O", "4c", 0.0074, 0.25, 0.505], ["O", "4c", 0.0567, 0.25, 0.8775], ["O", "4c", 0.2357, 0.25, 0.4596], ["O", "4c", 0.2486, 0.25, 0.7883], ["O", "4c", 0.4816, 0.25, 0.3271], ["O", "8d", 0.1281, 0.5549, 0.1092], ["O", "8d", 0.1347, 0.5636, 0.6294]], "relaxed_in": "r²SCAN+U (U = 1 eV on V)", "starting_structure": "a measured one from the Crystallography Open Database"}, "values": {"sites": {"Ca": {"Vzz_1e21_V_per_m2": 1.66, "asymmetry": 0.18, "isotope": "43Ca", "quadrupole_coupling_size_MHz": 1.64, "highest_NQR_line_MHz": 0.351}, "V1": {"Vzz_1e21_V_per_m2": -8.1, "asymmetry": 0.22, "Vzz_axis": "at 87° to its shortest bond (to O)", "isotope": "51V", "quadrupole_coupling_size_MHz": 10.2, "highest_NQR_line_MHz": 2.17}, "V2": {"Vzz_1e21_V_per_m2": -9.11, "asymmetry": 0.06, "Vzz_axis": "along b (towards a neighbouring O)", "isotope": "51V", "quadrupole_coupling_size_MHz": 11.5, "highest_NQR_line_MHz": 2.45}, "P1": {"Vzz_1e21_V_per_m2": -0.62, "asymmetry": 0.56}, "P2": {"Vzz_1e21_V_per_m2": 1.45, "asymmetry": 0.58}, "O1": {"Vzz_1e21_V_per_m2": 9.65, "asymmetry": 0.27, "isotope": "17O", "quadrupole_coupling_size_MHz": 5.97, "highest_NQR_line_MHz": 1.77}, "O2": {"Vzz_1e21_V_per_m2": -1.46, "asymmetry": 0.19, "isotope": "17O", "quadrupole_coupling_size_MHz": 0.906, "highest_NQR_line_MHz": 0.27}, "O3": {"Vzz_1e21_V_per_m2": 8.18, "asymmetry": 0.68, "isotope": "17O", "quadrupole_coupling_size_MHz": 5.06, "highest_NQR_line_MHz": 1.41}, "O4": {"Vzz_1e21_V_per_m2": 8.03, "asymmetry": 0.58, "isotope": "17O", "quadrupole_coupling_size_MHz": 4.97, "highest_NQR_line_MHz": 1.41}, "O5": {"Vzz_1e21_V_per_m2": 7.93, "asymmetry": 0.95, "isotope": "17O", "quadrupole_coupling_size_MHz": 4.91, "highest_NQR_line_MHz": 1.31}, "O6": {"Vzz_1e21_V_per_m2": 8.7, "asymmetry": 0.27, "isotope": "17O", "quadrupole_coupling_size_MHz": 5.38, "highest_NQR_line_MHz": 1.59}, "O7": {"Vzz_1e21_V_per_m2": 8.55, "asymmetry": 0.45, "isotope": "17O", "quadrupole_coupling_size_MHz": 5.29, "highest_NQR_line_MHz": 1.53}}}, "ground_state": {"method": "r²SCAN+U", "program": "dft", "energy_above_hull_meV_per_atom": 0, "magnetic_order": "ferromagnetic", "kind_of_order_is_decided_in_this_method": false}, "notes_on_the_results": {"notes": ["By Löwdin's projections, V1's d orbitals hold 3.19 electrons, and dxy + dx²−y² − (dxz + dyz)/2 − dz² is −0.50, with z along the axis of Vzz; V2's d orbitals hold 3.21 electrons, and dxy + dx²−y² − (dxz + dyz)/2 − dz² is −0.68, with z along the axis of Vzz. These counts move charge from anions to cations, so they compare only between sites with like neighbours, and to about 0.03 electron. A positive imbalance makes Vzz more positive, but uneven p orbitals, which aren't counted, often outweigh it.", "Where the asymmetry is near 1, Vzz's sign and axis say little.", "The remaining notes are on the crystal's structure and ground state.", "The magnetic order is undecided, since the lowest states are too close to rank with confidence.", "The electrons with a U may settle in several states, and this is the lowest that a search found in this cell."]}, "run_times": {"this_property": ["r²SCAN+U single point with electric field gradients (56 atoms, 64 k-points, spin-polarised): 79 s on 16 vCPUs (AMD EPYC).", "r²SCAN+U single point (56 atoms, 64 k-points, spin-polarised): 1.9 min on 16 vCPUs (AMD EPYC).", "Together these used 52 vCPU-minutes."]}}